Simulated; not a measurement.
{"formula": "Cu3MoO3F3", "space_group": "R3", "property": "band gap under pressure", "method": {"name": "r²SCAN, from cells of slightly less and more volume with the shape and atoms relaxed, at 0 K", "program": "dft", "known_error": "In our tests of r²SCAN on nine mostly stiff crystals without moments, the gap's dE/d ln V was on average 1.0 eV from the measured one and its dE/dP 7 meV per GPa, though a soft crystal's error per GPa can be many times that."}, "notes": ["The remaining notes are on the crystal's structure and ground state.", "r²SCAN binds monovalent Cu in oxides too weakly against divalent Cu and the metal, by about 0.1 eV for each Cu atom in our test against measurement. So it makes Cu₂O unstable against CuO and Cu, though the real one is stable.", "r²SCAN puts Cu's and Ag's filled d levels too high, so such a compound's gap is typically 0.8 to 1.5 eV too narrow, and can close."], "caution": "Some of these results are doubtful; see the notes after them.", "values": {"gap_slope_with_pressure_meV_per_GPa": 6.2, "gap_slope_with_log_volume_eV": -0.33, "least_direct_gap_slope_with_log_volume_eV": -0.36, "hydrostatic_bulk_modulus_GPa": 53.7}, "structure": {"cell": {"a": 5.451, "c": 13.937}, "sites": [["Cu", "3a", 0, 0, 0], ["Cu", "3a", 0, 0, 0.1985], ["Cu", "3a", 0, 0, 0.5399], ["Mo", "3a", 0, 0, 0.7918], ["O", "9b", 0.0012, 0.2963, 0.8528], ["F", "9b", 0.0564, 0.6672, 0.358]], "relaxed_in": "r²SCAN", "starting_structure": "a calculated one from the Open Quantum Materials Database"}, "ground_state": {"method": "r²SCAN", "program": "dft", "energy_above_hull_meV_per_atom": 93, "band_gap_eV": 0.81, "magnetic_order": "none"}, "notes_on_the_results": {"notes": ["With 2% less and more volume (steps of 0.02 in ln V), and the shape and atoms relaxed, the pressure changes by +1.13 and −1.02 GPa, which is a bulk modulus of 53.7 GPa. Each 1% of volume changes a by 0.11% and c by 0.77%.", "The r²SCAN gap changes by +8 meV when squeezed and by −5 meV when stretched, so dE/d ln V is −0.33 eV and dE/dP is 6.2 meV per GPa.", "The least direct gap changes by +8 meV when squeezed and by −7 meV when stretched, so its dE/d ln V is −0.36 eV and its dE/dP is 6.7 meV per GPa.", "In this method a strain lowers the structure's energy, so it is mechanically unstable, and these results are for it with its symmetry kept.", "A slope of under 1 eV in the volume is within the method's error, so even its sign is unsure.", "The remaining notes are on the crystal's structure and ground state.", "The crystal's relaxation moved far from the starting structure."]}, "run_times": {"this_property": ["r²SCAN relaxation in a fixed cell, 5 runs (10 atoms, 7×7×7 k-mesh): from 9 s (4 steps) to 30 s (7 steps) on 16 vCPUs, summing to 93 s.", "r²SCAN single point with band energies, 3 runs (10 atoms, 6×6×6 k-mesh): from 26 s (bands at 50 k-points) to 28 s (bands at 56 k-points) on 4 vCPUs (Intel Xeon), summing to 81 s.", "Together these used 30 vCPU-minutes."]}}